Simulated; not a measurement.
{"defect": "C in place of N", "place": "in the electrode's outer plane at interface 1", "stack": "monoclinic ZrO₂(010) between TiN(001) electrodes with 5.5 more O per nm²", "series": ["The electrode's outermost N site at interface 1, in a stack of monoclinic ZrO₂(010) between TiN(001) electrodes with 5.5 more O per nm², by what takes it", "C in place of N, in a stack of monoclinic ZrO₂(010) between TiN(001) electrodes with 5.5 more O per nm², by its depth"], "model": "The clean cell has 300 atoms and an area of 108 Å², with sides of 10.7 and 10.8 Å. It repeats the electrode and the oxide with no vacuum, so it's a shorted capacitor with two interfaces, whose outer planes of metal are 22.0 Å apart. The electrode is 5 atomic planes of rock-salt TiN(001). It's strained by +3.3% and −2.3% in the plane, to fit the oxide, which has r²SCAN's lattice. The oxide has 6 O atoms beyond its formula for each interface. From interface 1 to 2, its planes of 8 cations have 14, 16, 16, 16, 16, 16, 16 and 14 O atoms before, between and after them. The learned potential PET-MAD annealed its faces from 2200 K, with springs that kept the electrode whole and the layers from mixing. r²SCAN took the lowest of 3 such stacks, tried 14 local disturbances on it (none of the last round lowered it by over 0.06 eV), and relaxed its atoms and period. It is one model, and a real interface has many structures.", "method": "Plane-wave PAW DFT, with waves that fade out about a cutoff of 510 eV and end at 561, a shifted 2×2×1 k-mesh and 0.2 eV of Gaussian smearing, extrapolated to none. The meta-GGA r²SCAN relaxed all the atoms. The screened hybrid HSE06, the meta-GGA LAK and the GGA PBEsol are single points on its structures. Each functional's last run had a search for lower electronic states, and a free spin unless a note says otherwise. A hybrid gives the oxide the widest gap of these, and is the least suited to the metal. The learned potential PET-MAD relaxed 11 starts at this site. r²SCAN relaxed 1 of the resulting forms. Before r²SCAN's lowest form was chosen, another learned potential relaxed 64 distortions of the best so far, which gave no new form to try. The lattice is the clean stack's. Every formation energy includes r²SCAN's step to a 4×4×1 mesh, which is −0.05 eV. The oxide's band edges are its bulk's in the same functional, lined up by the potential at its inner atoms. The cell is neutral, so any charge on the defect comes from the electrodes, whose Fermi level sets it. Every value is for this cell's 9.2 × 10¹³ defects per cm², with no correction to a lone defect. Inside the oxide that density favours smaller charges, lowers a positive defect's levels and raises a negative one's. No value has vibrations or temperature.", "known_errors": "Against 10 measured barriers for electrons, in stacks with stoichiometric interfaces, HSE06 was 1.34 eV off on average (42% of their size), mostly too low. That failed our check, as it did no better between like cases than predicting no change. Against 8 measured barriers for electrons, in stacks with oxidised interfaces, HSE06 was 0.80 eV off on average (25% of their size), mostly too low. That failed our check, as it did no better between like cases than predicting no change. A defect's shift of the barrier had the measured sign in 9 of 9 cases in HSE06, as a median over sites, though 7 of those medians were under 0.1 eV. No formation energy or size of a shift was checked. Where this model's barriers differ from a real gate's, a defect inside the oxide can take another charge there, and its energy differs by about its charge times that. In r²SCAN, doubling the cell's area (at one k-point) lowered the formation energies of charged defects inside the oxide by 0.07 to 0.21 eV in HfO₂ (four cases, averaging 3.5% of their mean size) and by 0.4 to 0.5 eV in SiO₂ (three, 23%). It moved two in amorphous Al₂O₃ by −0.1 and +0.7 eV, the second of which had rebuilt the small cell's glass, and two at an interface by up to 0.06 eV. A harder search, from other random starts, agreed within 0.02 eV in 22 of 23 sampled cases, and lowered one O vacancy in a glass by 1.4 eV (23%). Both used only PET-MAD. Further starts from another learned potential lowered 5 of 50 cases by over 0.1 eV, by a median of 0.4 eV (19%) and up to 4.8, and the method says whether this case had those. No search annealed, so a lower form can still be missed, above all in a glass.", "conventions": "A formation energy exchanges atoms with graphite and N₂ molecules. A solid element has its r²SCAN structure and no spin. Edges and peaks count from the Fermi level, and the near atoms' places from the defect, with z rising through the oxide from interface 1 to 2. The barrier runs from the Fermi level to the oxide's conduction edge. The bands' shift fades towards a far electrode because the two are shorted. The barrier's shift follows that of the bands back to the nearer interface, and a positive one raises the electrode's effective work function.", "the_site_in_the_clean_stack_in_r²SCAN": [{"atom": "N100", "bonds_angstrom": ["Ti 2.04", "Ti 2.08", "Ti 2.15", "Ti 2.15", "Ti 2.22"], "bader_charge": -1.65}], "formation_energy_eV": {"HSE06": 2.17, "LAK": 2.38, "r²SCAN": 2.38, "PBEsol": 2.49}, "electron_barrier_of_the_clean_interface_eV": {"HSE06": 1.68, "LAK": 1.42, "r²SCAN": 1.39, "PBEsol": 1.18}, "shift_of_that_barrier_eV": {"HSE06": 0.07, "LAK": 0.06, "r²SCAN": 0.06, "PBEsol": 0.05}, "agreement_of_the_functionals": {"formation_energy": "the same sign in all, with a spread of 0.32 eV, or 14% of its mean size", "shift_of_the_barrier": "the same sign in all, with a spread of 0.02 eV"}, "relaxed_structure": {"r²SCAN": {"bonds_angstrom": {"C301": {"Ti103": 2.08, "Ti85": 2.09, "Ti111": 2.12, "Ti112": 2.14, "Ti104": 2.17}}, "largest_move_of_a_host_atom_angstrom": {"within 5 Å": 0.08, "beyond": 0.03}, "near_atoms_angstrom": {"C301": [0.0, 0.0, 0.0], "Ti103": [0.45, 1.97, 0.51], "Ti85": [-0.04, 0.05, -2.09], "Ti111": [2.05, -0.53, 0.09], "Ti112": [-0.39, -2.1, 0.18], "Ti104": [-2.09, 0.48, 0.28], "O121": [-1.78, 0.92, 2.02], "O292": [1.09, 1.39, 2.22], "N99": [2.35, 1.68, -0.09], "N101": [-2.38, -1.7, -0.13], "N79": [2.05, -0.44, -2.08], "N74": [-2.1, 0.45, -2.08], "N80": [-0.33, -2.12, -2.1], "N73": [0.29, 2.13, -2.12], "O290": [-0.4, -2.27, 2.01], "N107": [1.73, -2.59, -0.09], "O125": [2.29, -1.0, 1.97]}}}, "electrons": {"HSE06": {"oxide_edges_nearest_the_defect_in_the_clean_stack_eV": {"valence": -3.53, "conduction": 1.68}, "bader_charges": {"C301": -1.76, "Ti103": 2.11, "Ti85": 1.93, "Ti111": 2.06, "Ti112": 2.07, "Ti104": 2.1}, "their_changes_from_the_clean_stack": {"Ti103": -0.07, "Ti85": -0.03, "Ti111": -0.04, "Ti112": -0.04, "Ti104": -0.04}, "spin_on_the_near_atoms_muB": 0.0, "shift_of_the_oxide's_bands_eV_by_distance_from_that_interface": {"4 Å": 0.06, "8 Å": 0.05, "11 Å": 0.04, "14 Å": 0.03, "18 Å": 0.02}}, "LAK": {"oxide_edges_nearest_the_defect_in_the_clean_stack_eV": {"valence": -2.86, "conduction": 1.42}, "bader_charges": {"C301": -1.81, "Ti103": 2.1, "Ti85": 1.95, "Ti111": 2.07, "Ti112": 2.08, "Ti104": 2.1}, "their_changes_from_the_clean_stack": {"Ti103": -0.06, "Ti85": -0.03, "Ti111": -0.03, "Ti112": -0.03, "Ti104": -0.03}, "spin_on_the_near_atoms_muB": 0.0, "shift_of_the_oxide's_bands_eV_by_distance_from_that_interface": {"4 Å": 0.05, "8 Å": 0.04, "11 Å": 0.03, "14 Å": 0.02, "18 Å": 0.02}}, "r²SCAN": {"oxide_edges_nearest_the_defect_in_the_clean_stack_eV": {"valence": -2.76, "conduction": 1.39}, "bader_charges": {"C301": -1.71, "Ti103": 2.04, "Ti85": 1.88, "Ti111": 2.0, "Ti112": 2.01, "Ti104": 2.04}, "their_changes_from_the_clean_stack": {"Ti103": -0.06, "Ti85": -0.03, "Ti111": -0.04, "Ti112": -0.04, "Ti104": -0.04}, "spin_on_the_near_atoms_muB": 0.0, "shift_of_the_oxide's_bands_eV_by_distance_from_that_interface": {"4 Å": 0.05, "8 Å": 0.04, "11 Å": 0.03, "14 Å": 0.02, "18 Å": 0.02}}, "PBEsol": {"oxide_edges_nearest_the_defect_in_the_clean_stack_eV": {"valence": -2.41, "conduction": 1.18}, "bader_charges": {"C301": -1.6, "Ti103": 1.94, "Ti85": 1.77, "Ti111": 1.89, "Ti112": 1.9, "Ti104": 1.93}, "their_changes_from_the_clean_stack": {"Ti103": -0.06, "Ti85": -0.03, "Ti111": -0.04, "Ti112": -0.04, "Ti104": -0.04}, "spin_on_the_near_atoms_muB": 0.0, "shift_of_the_oxide's_bands_eV_by_distance_from_that_interface": {"4 Å": 0.05, "8 Å": 0.04, "11 Å": 0.03, "14 Å": 0.02, "18 Å": 0.02}}}, "run_times": ["search of the defect's forms with the learned potential PET-MAD (300 atoms): 162 s on 16 vCPUs (Intel Xeon).", "relaxation with r²SCAN, 2 runs (300 atoms): 106 to 664 s each on 16 vCPUs (AMD EPYC, AMD EPYC 9755).", "single point with r²SCAN, 4 runs (300 atoms): 220 to 1,696 s each on 32 vCPUs (AMD EPYC, AMD EPYC 9755).", "relaxations with a learned potential, and not DFT (300 atoms): 7 s on one shared H100.", "single point with HSE06 (300 atoms): 459 s on one H200.", "run in the DFT code that needed a larger machine (300 atoms): 7,989 s on 60 vCPUs (Intel Xeon).", "single point with HSE06 (300 atoms): 278 s on one H100.", "single point with LAK, 2 runs (300 atoms): 577 to 1,755 s each on 32 vCPUs (AMD EPYC, AMD EPYC 9755).", "single point with PBEsol, 2 runs (300 atoms): 418 to 1,132 s each on 32 vCPUs (AMD EPYC, AMD EPYC 9755)."]}